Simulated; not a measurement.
{"formula": "TiFeRhPt", "space_group": "I-4m2", "property": "orbital make-up of the electronic states", "method": {"name": "r²SCAN, with Löwdin's projections of the states", "program": "our DFT code", "known_error": "In our tests on 61 crystals, our DFT code and VASP agreed within 0.05 eV on a centre and 1 point on a share nine times in ten, but another choice of orbitals often changes a share by 10 to 60% of itself, and typically moves a centre by 0.1 eV, or by 0.3 for an early metal's d and 0.7 for a metal's p."}, "notes": ["Our DFT code projects the states on free atoms' orbitals, made orthogonal by Löwdin's method, and our own script averages over energy, so counts and shares are approximate.", "A shell's centre is the mean energy of the middle 80% of its filled states, over all its element's atoms, and its marks are the means around their 10% and 90% points. Its count includes its share of the bonds, so a formally empty shell has one too.", "Energies are from the Fermi level, and states are counted down to −12 eV, or −17 for Ti 3d. A shell may have gaps between its marks, so its centre is a mean and needn't be a level. Weight in a distant band can pull a mark far out, and the centre too.", "Densities of states are of both spins, and are converged to about 5%, except beside narrow peaks and in dips. Those at the Fermi level are averaged over about 0.1 eV, so beside a steep edge they take in its tail.", "The rest of the states lies in shells that aren't named, such as most elements' outer s, or in no orbital, as between the atoms. Most metals' empty p shells aren't projected on, so their neighbours' counts and shares take in part of that weight.", "These states are calculated without spin–orbit coupling, which would split Pt 5d.", "The remaining notes are on the crystal's structure and ground state.", "r²SCAN puts the magnetic metals Cr, Fe and Co too low in energy beside many of their compounds, so one that has been made can seem unstable, most of all where that element is among its competing phases.", "r²SCAN can give a metal moments that are too large, or that the real one lacks, and can choose the wrong order."], "values": {"filled_shells": {"Ti 3d": {"electrons_per_atom": 2.8, "centre_eV": -2.39, "lower_mark_eV": -5.3, "upper_mark_eV": -0.3}, "Fe 3d": {"electrons_per_atom": 6.5, "centre_eV": -3.08, "lower_mark_eV": -5.1, "upper_mark_eV": -0.6}, "Rh 4d": {"electrons_per_atom": 8.4, "centre_eV": -2.76, "lower_mark_eV": -5.2, "upper_mark_eV": -1.1}, "Pt 5d": {"electrons_per_atom": 8.9, "centre_eV": -4.01, "lower_mark_eV": -5.5, "upper_mark_eV": -1.7}}, "states_at_the_fermi_level_per_eV_per_atom": 0.66, "mean_states_per_eV_per_atom_in_ranges_from_the_fermi_level": {"−1.5 to 0 eV": 0.91, "−0.3 to 0 eV": 0.79, "0 to 0.3 eV": 0.58, "0 to 1.5 eV": 0.76}, "shares_at_the_fermi_level_percent": {"Fe 3d": 40, "Ti 3d": 25, "Rh 4d": 12, "Pt 5d": 8, "the rest": 15}, "states_at_the_fermi_level_per_eV_per_atom_of_its_element": {"Ti 3d": 0.66, "Fe 3d": 1.06, "Rh 4d": 0.32, "Pt 5d": 0.21}}, "structure": {"cell": {"a": 3.944, "c": 7.293}, "sites": [["Ti", "2a", 0, 0, 0], ["Fe", "2b", 0, 0, 0.5], ["Rh", "2c", 0, 0.5, 0.25], ["Pt", "2d", 0, 0.5, 0.75]], "relaxed_in": "r²SCAN", "starting_structure": "a calculated one from the Alexandria database"}, "ground_state": {"method": "r²SCAN", "program": "our DFT code", "energy_above_hull_meV_per_atom": 32, "magnetic_order": "ferromagnetic"}, "notes_on_the_results": {"notes": ["Within 1.5 eV of the Fermi level the density of states, per eV and atom and averaged over about 0.1 eV, is highest (1.56) at the upper end of that range. Within 1.5 eV of the Fermi level it is lowest (0.51) at +0.65 eV."]}, "run_times": {"this_property": ["Our DFT code, r²SCAN single point with density of states (4 atoms, 10×10×10 k-mesh, 19×19×19 k-mesh for the density of states, spin-polarised): 33 s on 16 vCPUs (AMD EPYC)."]}}